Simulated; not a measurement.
{"formula": "TiPd", "space_group": "Pmma", "property": "vacancy", "of": {"defect": "Ti vacancy", "charge": 0}, "method": {"name": "r²SCAN supercell, relaxed in a fixed cell", "program": "dft", "known_error": "In 25 pure metals the vacancy's energy was 0.3 eV from the measured one on average and up to 1.1 eV off; no alloy or metallic compound was checked, and of magnetic compounds only two oxides, whose O vacancies were 0.3 and 0.9 eV too high."}, "notes": ["The remaining notes are on the crystal's structure and ground state.", "A real form can lie above another if it is made at high pressure or temperature. DFT can also misrank two forms, as r²SCAN puts rutile above anatase, and hcp Co above bcc.", "r²SCAN can give a metal moments that are too large, or that the real one lacks, and can choose the wrong order."], "caution": "The crystal's structure or ground state is in some doubt; see the notes after the results.", "structure": {"cell": {"a": 4.504, "b": 2.84, "c": 4.856}, "sites": [["Ti", "2e", 0.25, 0, 0.1931], ["Pd", "2f", 0.25, 0.5, 0.6824]], "relaxed_in": "r²SCAN", "starting_structure": "a calculated one from the Materials Project"}, "values": {"formation_energy_with_its_atom_put_in_its_element_eV": null, "element_as": null, "change_of_net_moment_muB": null}, "ground_state": {"method": "r²SCAN", "program": "dft", "energy_above_hull_meV_per_atom": 6, "magnetic_order": "antiferromagnetic", "kind_of_order_is_decided_in_this_method": false}, "notes_on_the_results": {"notes": ["Its energy isn't settled. It changes the moments of atoms over 5.0 Å away by up to 0.4 μB, so the supercell has left the crystal's magnetic state. In a supercell of 64 atoms that repeats every 10.6 Å, the calculation gave 1.75 eV for the vacancy, against ω-Ti (space group P6/mmm, lower in r²SCAN than its usual form). The cell's net moment changed by 3.55 μB. A lone vacancy's energy in this crystal may be very different, so nothing here counts as a value. A learned potential (PET-OMat) gave DFT its first guess.", "The remaining notes are on the crystal's structure and ground state.", "The crystal lies 6 meV per atom above another structure of this formula, one built by analogy in space group P31m.", "The magnetic order is undecided, since the lowest states are too close to rank with confidence."]}, "run_times": {"this_property": ["The learned potential PET-OMat, relaxations of a supercell with a vacancy (63 atoms, 1 defect position): 45 s on 16 vCPUs (AMD EPYC).", "r²SCAN relaxation in a fixed cell, 3 runs (16 k-points, spin-polarised): from 2.1 min (64 atoms, 4 steps) to 4.3 min (63 atoms, 8 steps) on 16 vCPUs (AMD EPYC), summing to 10 min.", "r²SCAN single point, 3 runs (spin-polarised): from 16 s (8 atoms, 1,512 k-points) to 8.8 min (63 atoms, 189 k-points) on 16 vCPUs (AMD EPYC), summing to 10 min.", "r²SCAN single point (8 atoms, 128 k-points, spin-polarised): 10 s on 4 vCPUs (AMD EPYC).", "Together these used 5.7 vCPU-hours.", "Its runs, timed or not, include those on the perfect crystal, but not any shared ones behind its element's energy."]}}